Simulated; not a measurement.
{"formula": "Fe3Pt", "space_group": "Pmmm", "property": "optical response and colour of a metal", "method": {"name": "r²SCAN", "program": "dft", "known_error": "In our tests on 21 metals, its reflectance near 633 nm missed the measured one by 4 percentage points in the median, but by 19 to 28 in copper, TiN and AuAl₂, and in an earlier test by 38 in VN."}, "notes": ["The spectrum is that of independent particles, without local fields or spin–orbit coupling. The free electrons' damping isn't calculated, but taken as 0.1 eV. The transitions between bands are smeared by 0.1 eV, and their lifetimes, which would smooth peaks and dips, are left out.", "A reflectance is a flat surface's at normal incidence, and the colour is that of its mirror reflection in daylight. They and ε are means over polarisations. The film is free-standing and has that mean ε, and the sunlight is AM1.5G. The sphere is far smaller than the wavelength, and a value for a range is a mean over photon energy.", "These are the figures of the magnetic order that is given, and can change much with that order. The plasma energy and colour can be far off if the moments are false.", "The lowest plasmon is taken as the first energy at which ε₁ rises through zero with an ε₂ under 2, or under 5 if that zero is sharp.", "The remaining notes are on the crystal's structure and ground state.", "r²SCAN puts the magnetic metals Cr, Fe and Co too low in energy beside many of their compounds, so one that has been made can seem unstable, most of all where that element is among its competing phases.", "r²SCAN can give a metal moments that are too large, or that the real one lacks, and can choose the wrong order."], "caution": "The crystal's structure or ground state is in some doubt; see the notes after the results.", "structure": {"cell": {"a": 2.804, "b": 3.16, "c": 5.853}, "sites": [["Fe", "1a", 0, 0, 0], ["Fe", "2t", 0.5, 0.5, 0.2338], ["Pt", "1c", 0, 0, 0.5]], "relaxed_in": "r²SCAN", "starting_structure": "a calculated one from the Alexandria database"}, "values": {"unscreened_plasma_energy_of_free_electrons_eV": 6.19, "least_unscreened_plasma_energy_over_polarisations_eV": 5.66, "polarisation_of_plasmon_and_onset": "along b", "lowest_plasmon_eV": null, "interband_onset_eV": null, "reflectance_percent": {"450 nm": 56, "550 nm": 58, "633 nm": 58, "650 nm": 59}, "permittivity_at_633_nm": {"ε1": -3.7, "ε2": 22}, "interband_ε2": {"0.5 eV": 54, "0.75 eV": 38, "1 eV": 27, "1.25 eV": 25, "1.5 eV": 24, "2 eV": 22, "3 eV": 15, "5 eV": 6.5}, "plasmonic_quality_−ε1/ε2_at_633_nm": 0.16, "colour_CIELAB": {"L*": 81, "a*": -1, "b*": 2, "C*": 2}, "sunlight_absorbed_by_an_opaque_piece_percent": 35, "daylight_through_a_10_nm_film_percent": 21, "width_of_hyperbolic_range_eV": 0.0, "absorption_of_a_small_sphere_in_water_um2_per_um3": {"400 to 700 nm": 14, "700 to 1350 nm": 5.1}, "mean_interband_ε2_from_800_to_2500_nm": 31}, "ground_state": {"method": "r²SCAN", "program": "dft", "energy_above_hull_meV_per_atom": 31, "magnetic_order": "ferromagnetic"}, "notes_on_the_results": {"notes": ["The free electrons' plasma energy is 6.19 eV (5.7 along a, 6.6 along b and 6.3 along c). The plasmon is given for light polarised along b, where the crystal conducts best. That polarisation's ε₁ first rises through zero at 8.94 eV, but with an ε₂ of 3.0 that is too damped to count as a plasmon. With such a loss a zero counts only if its width is under a fifth of its energy, and this one's width is 5.56 eV. That polarisation has no plasmon up to 24 eV.", "For light polarised along b, the ε₂ of the transitions between bands is already over 1 at 0.3 eV, the lowest energy that is looked at, so no onset is given.", "At 633 nm, depending on the polarisation, it reflects 61% along a, 61% along b and 54% along c, a contrast of 7 points.", "The absorption of a small sphere of it in water has no strong, clear peak between 0.5 and 5 eV, but rises to 81 μm² per μm³ by 5 eV. The sphere's plasmon needs ε₁ near −3.5 and a small ε₂.", "From 7.77 eV to 8 eV, the highest that is looked at, ε₁ is negative for one polarisation and positive for another. But to count as hyperbolic it has to be larger in size than ε₂ in both, and no such range is 0.05 eV wide. Within that stretch it comes nearest at 7.99 eV, where ε is −0.48 + 3.1i along a, −0.86 + 3.3i along b and 0.01 + 3.5i along c.", "The remaining notes are on the crystal's structure and ground state.", "The crystal's relaxation moved far from the starting structure.", "The crystal's relaxation began in space group P2/m with 4 atoms in the primitive cell, and ended within 0.03 Å of the higher symmetry of space group Pmmm.", "The crystal lies 31 meV per atom above another structure of this formula, one from Alexandria in space group Pm-3n."]}, "run_times": {"this_property": ["r²SCAN single point with independent-particle optics (4 atoms, 3,840 k-points, 1,920-point k-mesh for the optics, 78 bands, k·p interpolation between the k-points, spin-polarised): 88 s on 16 vCPUs (Intel Xeon)."]}}